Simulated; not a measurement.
{"formula": "Rb3SnS3", "space_group": "C2/m", "property": "relaxed structure and formation energy", "method": {"name": "r²SCAN+rVV10", "program": "dft"}, "notes": ["A learned potential took the relaxation's first steps, and DFT finished it. No distortion of lower symmetry was looked for, except any that an order of spins or orbitals brings, so the crystal may be unstable against one.", "The values with spin–orbit coupling rest on a further run, with no atom moved. All the others leave it out.", "The hull is built from a list of measured and predicted phases of these elements, in the same method. Most of those were relaxed by a learned potential and then loosely by DFT, which in a few left the potential's cell as it was.", "A label such as Rb1 counts that element's sites, in the structure's order.", "The formation energy is relative to bcc Rb, grey Sn and orthorhombic S₈.", "The gap in r²SCAN+rVV10 is typically 20 to 30% too narrow, by our tests."], "structure": {"cell": {"a": 9.146, "b": 12.93, "c": 8.651, "beta": 115.56}, "sites": [["Rb", "4e", 0.25, 0.25, 0], ["Rb", "4h", 0, 0.1658, 0.5], ["Rb", "4i", 0.2847, 0, 0.3159], ["Sn", "4i", 0.374, 0, 0.8347], ["S", "4i", 0.1184, 0, 0.8523], ["S", "8j", 0.099, 0.3477, 0.3093]], "relaxed_in": "r²SCAN+rVV10", "before_relaxation": {"source": "a calculated one, made by putting other elements into a structure from the Materials Project or the Crystallography Open Database and relaxing it with the learned potential PET-OMat", "space_group": "C2/m", "cell": {"a": 9.329, "b": 13.391, "c": 8.891, "beta": 116.37}, "sites": [["Rb", "4e", 0.25, 0.25, 0], ["Rb", "4h", 0, 0.1699, 0.5], ["Rb", "4i", 0.2841, 0, 0.3157], ["Sn", "4i", 0.3753, 0, 0.834], ["S", "4i", 0.1197, 0, 0.8449], ["S", "8j", 0.0963, 0.3519, 0.3075]]}}, "values": {"formation_energy_eV_per_atom": -1.216, "energy_above_hull_meV_per_atom": 8, "cohesive_energy_eV_per_atom": 3.39, "band_gap_eV": 2.55, "gap_is_direct": false, "least_direct_gap_eV": 2.59, "density_g_per_cm3": 3.39, "volume_Å3_per_atom": 32.96, "magnetic_order": "none", "formation_energy_with_spin_orbit_eV_per_atom": -1.215, "band_gap_with_spin_orbit_eV": 2.56, "least_direct_gap_with_spin_orbit_eV": 2.59, "dimensions_of_bonding": 3, "is_polar": false, "nearest_neighbours_Å": {"Sn–S": 2.4, "Rb–S": 3.22}, "neighbours": {"Rb1": "6 S (2 at 3.40, 2 at 3.49 and 2 at 3.72 Å)", "Rb2": "6 S (2 at 3.22, 2 at 3.31 and 2 at 3.49 Å)", "Rb3": "6 S at 3.33 to 3.62 Å [distorted RbS₆ trigonal prism]", "Sn": "3 S (2 at 2.40 and 1 at 2.41 Å) and 1 Sn at 2.79 Å [SnS₃, with angles of 110 and 111°]", "S1": "1 Sn at 2.41 Å and 6 Rb (1 at 3.33, 4 at 3.49 and 1 at 3.62 Å)", "S2": "1 Sn at 2.40 Å and 6 Rb at 3.22 to 3.72 Å"}, "shortest_distances_of_other_pairs_Å": {"Rb–Rb": 3.85, "Rb–Sn": 3.87}, "lowest_mixture_of_other_formulas": [{"formula": "Rb4SnS4", "space_group": "P-43n", "share_of_atoms": 0.964, "formation_energy_eV_per_atom": -1.25, "structure_is_from": "the Materials Project"}, {"formula": "Sn", "share_of_atoms": 0.036}], "energy_above_that_mixture_meV_per_atom": -11}, "notes_on_the_results": {"notes": ["The crystal lies 8 meV per atom above another structure of this formula, one built by analogy with a form of K₃SnTe₃, in space group P2_1/c. That structure has a formation energy of −1.224 eV per atom and 32.5 Å³ per atom, and is listed with 28 atoms in its primitive cell. On its own mesh of k-points, that structure's gap is 2.6 eV in r²SCAN+rVV10.", "No moments survive from a start with parallel spins.", "The band gap is indirect, from the zone-boundary point k = (0, 1, 0) to a point near k = (0.28, 0, 0.33). The least direct gap lies at a point near k = (0.28, 0, 0.33). Here k is in the reciprocal axes of the conventional cell."], "on_the_method": {"known_error": "On compounds with a large volume per atom in our tests, it missed measured formation enthalpies by 0.06 eV per atom and volumes by 1.7% on average. Its competing phases and elements may have used any of our builds. Put on one zero, their energies agreed within 0.13 meV per atom in nine of ten, but about one magnetic run in fifty ended in another state."}}, "run_times": {"relaxation_and_ground_state": ["The learned potential PET-MAD, first guess at the structure, which DFT may not use (14 atoms): 13 s on 4 vCPUs (AMD EPYC).", "r²SCAN+rVV10 single point, 2 runs (14 atoms): 5 s (84 k-points) and 6 s (3×3×3 k-mesh, spin-polarised) on 16 vCPUs (AMD EPYC).", "r²SCAN+rVV10 single point (14 atoms, 16 k-points): 15 s on 4 vCPUs (Intel Xeon).", "r²SCAN+rVV10 relaxation (14 atoms, 3×3×3 k-mesh, 6 steps): 10 s on 16 vCPUs (Intel Xeon).", "r²SCAN+rVV10 single point with band energies, 3 runs (14 atoms, 3×3×3 k-mesh): from 6 s (bands at 40 k-points) to 14 s (bands at 75 k-points) on 16 vCPUs (AMD EPYC), summing to 26 s.", "r²SCAN+rVV10+SOC single point with band energies (14 atoms, 16 k-points, bands at 13 k-points): 11 s on 16 vCPUs (AMD EPYC).", "Together these used 17 vCPU-minutes."]}}